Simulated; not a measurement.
{"formula": "Ag3TaTe4", "space_group": "P-43m", "property": "lattice thermal conductivity", "of": {"temperature_K": 300}, "method": {"name": "the phonons' Boltzmann equation with three-phonon, four-phonon and isotope scattering, and wave-like tunnelling between branches, on forces from r²SCAN+rVV10", "program": "The DFT code, phono3py 4.13 and FourPhonon 1.3, with our own scripts for the force constants", "known_error": "In our test of r²SCAN near 300 K on 44 crystals that are bonded in three dimensions, it lay typically 13% above single crystals' measured values and 50% above polycrystals', and one in ten was off by a factor of 2."}, "notes": ["The crystal is taken as perfectly ordered, and any mixing of its elements on one kind of site, as in a solid solution, would usually lower the conductivity, and greatly if their masses differ widely.", "The conductivity is a mean over directions, for the perfect lattice as it is at 0 K, whether or not that survives to this temperature.", "The force constants were fitted to the forces in 78 randomly displaced supercells, with Born charges found by perturbation theory with r²SCAN.", "The strongest bonds set the cubic forces' share, which says little of a loosely held atom.", "The carriers' medians are weighted by the heat that each mode carries, and that of the free path needn't be the product of the other two. These medians follow whichever modes still carry the heat, so more scattering can raise them.", "Branches are counted from the lowest at each wavevector.", "The phonons' mesh has 1,331 wavevectors, and a listed mode's share of the heat is that of all its equivalent wavevectors together. The modes nearest Γ also stand for the longer waves that the mesh misses, so their shares, and those of the lowest frequencies, depend on the mesh. The four-phonon rates are sampled at random, so the lifetime and share of a mode that is scattered mostly that way can be far off.", "Tunnelling between branches is in the conductivity, and is left out of the shares of the heat and of the medians.", "Wavevectors q are in the reciprocal axes of the conventional cell.", "The values leave out spin–orbit coupling.", "The remaining notes are on the crystal's structure and ground state.", "r²SCAN+rVV10 puts Cu's and Ag's filled d levels too high, so such a compound's gap is typically 0.6 to 1.1 eV too narrow, and can close.", "With spin–orbit coupling a gap in r²SCAN+rVV10 is usually too narrow, so it needn't be nearer the real one than the gap without."], "values": {"conductivity_W_per_m_K": 2.3, "isotopically_pure_conductivity_W_per_m_K": 2.4, "conductivity_in_100_nm_grains_W_per_m_K": 1.2, "frequency_below_which_heat_is_carried_in_100_nm_grains_cm-1": {"50%": 24, "90%": 45}, "percent_of_heat_by_the_lowest_three_branches_in_100_nm_grains": 79, "lattice_thermal_diffusivity_mm2_per_s": 1.9, "isochoric_heat_capacity_MJ_per_m3_K": 1.25, "heat_carriers": {"median_free_path_nm": 88, "median_speed_km_per_s": 1.1, "median_lifetime_ps": 66, "percent_of_heat_capacity_that_carries_half_the_heat": 0.74}, "frequency_below_which_heat_is_carried_cm-1": {"50%": 18, "90%": 36}, "percent_of_heat_by_frequency_cm-1": {"0 to 10": 22, "10 to 15": 15, "15 to 20": 22, "20 to 25": 15, "25 to 30": 10, "30 to 35": 4, "35 to 40": 3, "40 to 45": 3, "over 45": 5}, "percent_of_heat_by_branch": {"1": 31, "2": 31, "3": 27, "4": 3, "5": 2, "6": 2, "7 to 24": 4}, "modes_that_carry_the_most_heat": [{"branch": 3, "at": "q = (1/11, 1/11, 0)", "equivalent_wavevectors": 12, "frequency_cm-1": 15, "speed_km_per_s": 2.1, "lifetime_ps": 140, "percent_of_heat": 6.4}, {"branch": 1, "at": "q = (1/11, 1/11, 0)", "equivalent_wavevectors": 12, "frequency_cm-1": 8, "speed_km_per_s": 1.1, "lifetime_ps": 470, "percent_of_heat": 6.0}, {"branch": 2, "at": "q = (1/11, 0, 0)", "equivalent_wavevectors": 6, "frequency_cm-1": 5, "speed_km_per_s": 1.1, "lifetime_ps": 890, "percent_of_heat": 5.8}, {"branch": 1, "at": "q = (1/11, 0, 0)", "equivalent_wavevectors": 6, "frequency_cm-1": 5, "speed_km_per_s": 1.1, "lifetime_ps": 890, "percent_of_heat": 5.8}, {"branch": 3, "at": "q = (1/11, 0, 0)", "equivalent_wavevectors": 6, "frequency_cm-1": 12, "speed_km_per_s": 2.5, "lifetime_ps": 140, "percent_of_heat": 5.0}, {"branch": 1, "at": "q = (2/11, 1/11, 0)", "equivalent_wavevectors": 24, "frequency_cm-1": 12, "speed_km_per_s": 0.99, "lifetime_ps": 190, "percent_of_heat": 3.0}, {"branch": 3, "at": "q = (1/11, 1/11, 1/11)", "equivalent_wavevectors": 8, "frequency_cm-1": 18, "speed_km_per_s": 2.1, "lifetime_ps": 110, "percent_of_heat": 2.9}, {"branch": 3, "at": "q = (2/11, 1/11, 0)", "equivalent_wavevectors": 24, "frequency_cm-1": 24, "speed_km_per_s": 2.0, "lifetime_ps": 44, "percent_of_heat": 2.8}], "heat_capacity_weighted_anharmonic_linewidth_percent_of_frequency": 2.1, "cubic_forces_at_classical_thermal_displacements_percent_of_harmonic": 21, "four_phonon_percent_of_heat_carrying_phonons_scattering": 32, "tunnelling_percent_of_conductivity": 2}, "structure": {"cell": {"a": 6.353}, "sites": [["Ag", "3c", 0, 0.5, 0.5], ["Ta", "1b", 0.5, 0.5, 0.5], ["Te", "4e", 0.2548, 0.2548, 0.2548]], "relaxed_in": "r²SCAN+rVV10", "starting_structure": "a calculated one from the Alexandria database"}, "ground_state": {"method": "r²SCAN+rVV10", "program": "dft", "energy_above_hull_meV_per_atom": 0, "magnetic_order": "none"}, "notes_on_the_results": {"notes": ["The conductivity would be 53% higher without four-phonon scattering, and 1% lower in the relaxation-time approximation.", "Our own correction for the longest sound waves, which phono3py's mesh samples poorly, gives 14% of the conductivity.", "The grains' walls are taken to scatter every phonon. The conductivity in grains includes 0.05 W/(m K) of tunnelling, which was calculated again with the walls' scattering added to the modes' widths.", "By the fitted force constants, the lowest optical mode at Γ is 34 cm⁻¹, with 56% of its kinetic energy on Ag and 44% on Te; and the lowest mode of the waves that double the cell, at X, is 17 cm⁻¹, moving the atoms mostly across the wavevector, with 50% of its kinetic energy on Te, 36% on Ag and 15% on Ta. Under 40 cm⁻¹ the fit can be off by tens of cm⁻¹, and can hide a weak instability. A mode can be low because its atoms are heavy, so these shares needn't show which atom is held most loosely.", "A separate calculation of its harmonic spectrum, by frozen waves, found no imaginary mode at its own wavevectors."]}, "run_times": {"this_property": ["Drawing of randomly displaced supercells: 1 s on 4 vCPUs (AMD EPYC).", "r²SCAN+rVV10 single point, 58 runs: from 9 s (32 atoms, 6 k-points) to 33 s (40 atoms, 18 k-points) on 16 vCPUs (AMD EPYC), summing to 14 min.", "r²SCAN+rVV10 single point, 24 runs: from 20 s (24 atoms, 2×2×2 k-mesh) to 43 s (32 atoms, 4 k-points) on 4 vCPUs, summing to 11 min.", "r²SCAN DFPT permittivity and Born charges with their ground state (8 atoms, 54 k-points, further k-points of its own for the field's response): 33 s on 4 vCPUs (AMD EPYC).", "phono3py and FourPhonon, phonon Boltzmann transport with three-phonon scattering and randomly sampled four-phonon processes, after a fit of force constants to given forces (8 atoms, 1,331 three-phonon q-points): 56 s on 16 vCPUs (Intel Xeon).", "Together these used 4.7 vCPU-hours."]}}